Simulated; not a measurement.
{"formula": "Mg3MnAu4", "space_group": "P4/mmm", "property": "orbital make-up of the electronic states", "method": {"name": "r²SCAN, with Löwdin's projections of the states", "program": "our DFT code", "known_error": "In our tests on 61 crystals, our DFT code and VASP agreed within 0.05 eV on a centre and 1 point on a share nine times in ten, but another choice of orbitals often changes a share by 10 to 60% of itself, and typically moves a centre by 0.1 eV, or by 0.3 for an early metal's d and 0.7 for a metal's p."}, "notes": ["Our DFT code projects the states on free atoms' orbitals, made orthogonal by Löwdin's method, and our own script averages over energy, so counts and shares are approximate.", "A shell's centre is the mean energy of the middle 80% of its filled states, over all its element's atoms, and its marks are the means around their 10% and 90% points. Its count includes its share of the bonds, so a formally empty shell has one too.", "Energies are from the Fermi level, and states are counted down to −12 eV. A shell may have gaps between its marks, so its centre is a mean and needn't be a level. Weight in a distant band can pull a mark far out, and the centre too.", "Densities of states are of both spins, and are converged to about 5%, except beside narrow peaks and in dips. Those at the Fermi level are averaged over about 0.1 eV, so beside a steep edge they take in its tail.", "These states are calculated without spin–orbit coupling, which would split Au 5d.", "The remaining notes are on the crystal's structure and ground state.", "r²SCAN can give a metal moments that are too large, or that the real one lacks, and can choose the wrong order."], "caution": "Some of these results are doubtful; see the notes after them.", "values": {"filled_shells": {"Mn 3d": {"electrons_per_atom": 5.5, "centre_eV": -3.51, "lower_mark_eV": -5.7, "upper_mark_eV": -1.9}, "Au 5d": {"electrons_per_atom": 9.8, "centre_eV": -5.1, "lower_mark_eV": -6.2, "upper_mark_eV": -3.7}}, "states_at_the_fermi_level_per_eV_per_atom": 0.31, "mean_states_per_eV_per_atom_in_ranges_from_the_fermi_level": {"−1.5 to 0 eV": 0.3, "−0.3 to 0 eV": 0.29, "0 to 0.3 eV": 0.31, "0 to 1.5 eV": 0.35}, "shares_at_the_fermi_level_percent": {"Mn 3d": 15, "Au 5d": 8, "the rest": 77}, "states_at_the_fermi_level_per_eV_per_atom_of_its_element": {"Mn 3d": 0.36, "Au 5d": 0.052}}, "structure": {"cell": {"a": 3.266, "c": 12.941}, "sites": [["Mg", "1a", 0, 0, 0], ["Mg", "2g", 0, 0, 0.2533], ["Mn", "1b", 0, 0, 0.5], ["Au", "2h", 0.5, 0.5, 0.1262], ["Au", "2h", 0.5, 0.5, 0.3801]], "relaxed_in": "r²SCAN", "starting_structure": "a calculated one from the Alexandria database"}, "ground_state": {"method": "r²SCAN", "program": "our DFT code", "energy_above_hull_meV_per_atom": 11, "magnetic_order": "ferromagnetic", "kind_of_order_is_decided_in_this_method": false}, "notes_on_the_results": {"notes": ["Within 1.5 eV of the Fermi level the density of states, per eV and atom and averaged over about 0.1 eV, is highest (0.54) at +1.30 eV. Within 1.5 eV of the Fermi level it is lowest (0.28) at the lower end of that range.", "The rest of the states lies in shells that aren't named, such as most elements' outer s, or in no orbital, as between the atoms. At the Fermi level it is so large that the named shells are a poor description. Most metals' empty p shells aren't projected on, so their neighbours' counts and shares take in part of that weight.", "The remaining notes are on the crystal's structure and ground state.", "The magnetic order is undecided, since the lowest states are too close to rank with confidence."]}, "run_times": {"this_property": ["Our DFT code, r²SCAN single point with density of states (8 atoms, 363 k-points, 2,000-point k-mesh for the density of states, spin-polarised): 27 s on 16 vCPUs (AMD EPYC)."]}}